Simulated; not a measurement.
{"formula": "RbKIn2Te4", "space_group": "I422", "property": "refractive index and optical absorption", "method": {"name": "r²SCAN+rVV10 by independent particles, moved to HSE06's gap, without excitons, local fields, phonons or spin–orbit coupling", "program": "dft", "known_error": "In our tests on 54 crystals with direct gaps over 1.2 eV, it missed the refractive index measured below the gap by 3% on average, while Abbe numbers were about a quarter too high, and absorption near the edge was often only half the measured."}, "notes": ["If p, d or f levels of Te form a band edge, spin–orbit coupling mixes them, which can brighten a weak or forbidden transition, though not one that parity forbids, and can shrink the spread between polarisations.", "The onsets share the error of HSE06's gap. In our tests on 150 semiconductors to which it gave 1 to 4 eV, HSE06 missed the measured gap by 0.3 eV on average, and was up to about 1 eV too narrow in ionic ones.", "Coordinates of k are in the reciprocal axes of the conventional cell.", "The remaining notes are on the crystal's structure and ground state.", "The gap in r²SCAN+rVV10 is typically 20 to 30% too narrow, by our tests.", "With spin–orbit coupling a gap in r²SCAN+rVV10 is usually too narrow, so it needn't be nearer the real one than the gap without."], "values": {"refractive_index_at_long_wavelengths": 2.6, "electronic_permittivity": 6.75, "refractive_index_at_589_nm": 2.92, "refractive_index_at_589_nm_by_polarisation": {"across c": 2.8, "along c": 3.15}, "birefringence_at_long_wavelengths": 0.28, "birefringence_at_589_nm": 0.356, "abbe_number": null, "onset_of_direct_absorption_at_1_per_μm_eV": 2.56, "onset_above_band_gap_eV": 0.77, "onset_of_direct_absorption_at_10_per_μm_eV": 2.86, "direct_absorption_at_589_nm_per_μm": 0, "efficiency_of_an_ideal_solar_cell_0.5_μm_thick_by_direct_absorption_percent": 7.6}, "structure": {"cell": {"a": 8.717, "c": 7.362}, "sites": [["Rb", "2a", 0, 0, 0], ["K", "2b", 0, 0, 0.5], ["In", "4c", 0, 0.5, 0], ["Te", "8j", 0.1741, 0.6741, 0.25]], "relaxed_in": "r²SCAN+rVV10", "starting_structure": "a calculated one from the Open Quantum Materials Database"}, "ground_state": {"method": "r²SCAN+rVV10", "program": "dft", "energy_above_hull_meV_per_atom": 2, "magnetic_order": "none"}, "notes_on_the_results": {"notes": ["Every transition is moved up by 0.47 eV, which makes the least direct gap 2.08 eV, as in HSE06. The band gap in HSE06 is 1.79 eV, and without phonons nothing is absorbed between the two.", "The transition across r²SCAN+rVV10's least direct gap, at the zone-boundary point k = (1, 0, 0), is forbidden or nearly so: its Kane energy 2|p|²/m is under 0.01 eV. The first transition at that point whose mean Kane energy is 1 eV or more lies 1.04 eV higher.", "Direct absorption that is under 1 per μm, but can still matter in a thick piece, begins at the least direct gap of 2.08 eV.", "Some polarisation reaches 1 per μm at 2.55 eV, and at 2.70 eV all of them do, a spread of 0.15 eV. By axis, it is first reached at 2.55 eV across c and 2.70 eV along c.", "Up to 9 eV, the mean ε₂, smoothed by 0.1 eV, has peaks of 9.5 at 3.8 eV and 11 at 5.7 eV.", "The mean index rises by 0.4360 from 656 to 486 nm, for an Abbe number of 4.4, which doesn't count, since the crystal absorbs at or near those wavelengths.", "Sunlight (AM1.5G) offers 20.0 mA/cm² above the band gap of 1.79 eV, of which a film 500 nm thick on a mirror, with no reflection at its front, absorbs 5.7 by direct transitions. With only the radiative loss of a perfect absorber with that gap, a film's efficiency would be 7.6%.", "Spin–orbit coupling, which is left out, narrows the band gap by 0.21 eV, but hardly changes the least direct one."]}, "run_times": {"this_property": ["HSE06 single point with band energies (8 atoms, 45 k-points, bands at 6 k-points): 13 s on 16 vCPUs (AMD EPYC).", "r²SCAN+rVV10 single point with independent-particle optics (8 atoms, 4×4×4 k-mesh, 103 bands, k·p interpolation between the k-points): 71 s on 4 vCPUs (Intel Xeon).", "r²SCAN+rVV10 single point with independent-particle optics (8 atoms, 4×4×4 k-mesh, 1 k-point for the optics, 17 empty bands): 31 s on 4 vCPUs (Intel Xeon).", "Together these used 10 vCPU-minutes."]}}